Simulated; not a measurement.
{"formula": "Zr4C2SbTe", "space_group": "P-6m2", "property": "orbital make-up of the electronic states", "method": {"name": "r²SCAN, with Löwdin's projections of the states", "program": "our DFT code", "known_error": "In our tests on 61 crystals, our DFT code and VASP agreed within 0.05 eV on a centre and 1 point on a share nine times in ten, but another choice of orbitals often changes a share by 10 to 60% of itself, and typically moves a centre by 0.1 eV, or by 0.3 for an early metal's d and 0.7 for a metal's p."}, "notes": ["Our DFT code projects the states on free atoms' orbitals, made orthogonal by Löwdin's method, and our own script averages over energy, so counts and shares are approximate.", "A shell's centre is the mean energy of the middle 80% of its filled states, over all its element's atoms, and its marks are the means around their 10% and 90% points. Its count includes its share of the bonds, so a formally empty shell has one too.", "Energies are from the Fermi level, and states are counted down to −17 eV. A shell may have gaps between its marks, so its centre is a mean and needn't be a level. Weight in a distant band can pull a mark far out, and the centre too.", "Densities of states are of both spins, and are converged to about 5%, except beside narrow peaks and in dips. Those at the Fermi level are averaged over about 0.1 eV, so beside a steep edge they take in its tail.", "The rest of the states lies in shells that aren't named, such as most elements' outer s, or in no orbital, as between the atoms. Most metals' empty p shells aren't projected on, so their neighbours' counts and shares take in part of that weight.", "These states are calculated without spin–orbit coupling, which would split Sb 5p and Te 5p."], "structure": {"cell": {"a": 3.517, "c": 13.554}, "sites": [["Zr", "2g", 0, 0, 0.341], ["Zr", "2h", "1/3", "2/3", 0.164], ["C", "2i", "2/3", "1/3", 0.2525], ["Sb", "1a", 0, 0, 0], ["Te", "1d", "1/3", "2/3", 0.5]], "relaxed_in": "r²SCAN", "starting_structure": "a calculated one from the Open Quantum Materials Database"}, "values": {"filled_shells": {"Zr 4d": {"electrons_per_atom": 3.0, "centre_eV": null, "lower_mark_eV": null, "upper_mark_eV": -0.5}, "C 2p": {"electrons_per_atom": 3.3, "centre_eV": -3.25, "lower_mark_eV": -4.5, "upper_mark_eV": -2.4}, "Sb 5s": {"electrons_per_atom": 1.6, "centre_eV": -9.74, "lower_mark_eV": -11.1, "upper_mark_eV": -6.6}, "Sb 5p": {"electrons_per_atom": 3.6, "centre_eV": -3.09, "lower_mark_eV": -5.4, "upper_mark_eV": -0.6}, "Te 5s": {"electrons_per_atom": 1.7, "centre_eV": -12.4, "lower_mark_eV": -13.5, "upper_mark_eV": -9.7}, "Te 5p": {"electrons_per_atom": 4.4, "centre_eV": -4.07, "lower_mark_eV": null, "upper_mark_eV": -1.5}}, "states_at_the_fermi_level_per_eV_per_atom": 0.38, "mean_states_per_eV_per_atom_in_ranges_from_the_fermi_level": {"−1.5 to 0 eV": 0.39, "−0.3 to 0 eV": 0.4, "0 to 0.3 eV": 0.31, "0 to 1.5 eV": 0.39}, "shares_at_the_fermi_level_percent": {"Zr 4d": 60, "Sb 5p": 28, "C 2p": 6, "Te 5p": 2, "the rest": 3}, "states_at_the_fermi_level_per_eV_per_atom_of_its_element": {"Zr 4d": 0.46, "C 2p": 0.085, "Sb 5s": 0.014, "Sb 5p": 0.85, "Te 5s": 0.008, "Te 5p": 0.073}}, "ground_state": {"method": "r²SCAN", "program": "our DFT code", "energy_above_hull_meV_per_atom": 12, "magnetic_order": "none"}, "notes_on_the_results": {"notes": ["Part of Zr 4d lies far down, among the s bands, which pull its lower mark down to −8.0 eV, and can pull its centre too, which comes out at −2.89 eV, so neither is given as a value.", "Part of Te 5p lies far down, among the s bands, which pull its lower mark down to −6.1 eV, so that isn't given as a value.", "Within 1.5 eV of the Fermi level the density of states, per eV and atom and averaged over about 0.1 eV, is highest (0.60) at +1.25 eV. Within 1.5 eV of the Fermi level it is lowest (0.30) at +0.20 eV."]}, "run_times": {"this_property": ["Our DFT code, r²SCAN single point with density of states (8 atoms, 432 k-points, 2,420-point k-mesh for the density of states): 65 s on 4 vCPUs (AMD EPYC)."]}}